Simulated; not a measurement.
{"formula": "Ag2CdBr2Cl2", "space_group": "Pmn2_1", "property": "orbital make-up of the electronic states", "method": {"name": "r²SCAN+rVV10, with Löwdin's projections of the states", "program": "our DFT code", "known_error": "In our tests on 61 crystals, our DFT code and VASP agreed within 0.05 eV on a centre and 1 point on a share nine times in ten, but another choice of orbitals often changes a share by 10 to 60% of itself, and typically moves a centre by 0.1 eV, or by 0.3 for an early metal's d and 0.7 for a metal's p."}, "notes": ["Our DFT code projects the states on free atoms' orbitals, made orthogonal by Löwdin's method, and our own script averages over energy, so counts and shares are approximate.", "A shell's centre is the mean energy of the middle 80% of its filled states, over all its element's atoms, and its marks are the means around their 10% and 90% points. Its count includes its share of the bonds, so a formally empty shell has one too.", "In our tests against measurement (in arXiv:1505.05245 and arXiv:2007.11150), r²SCAN put the d states of Zn and Cd 1.6 to 3.2 eV too high.", "Energies are from the valence-band top, and states are counted down to −12 eV, or −17 for Cd 4d, Br 4p and Cl 3p. A shell may have gaps between its marks, so its centre is a mean and needn't be a level. Weight in a distant band can pull a mark far out, and the centre too.", "The shares of the highest filled and the lowest empty state are means over any states that are degenerate with them. Those within 0.3 eV can differ, since a flatter band nearby can outweigh that state.", "These states are calculated without spin–orbit coupling, which would split Br 4p.", "The remaining notes are on the crystal's structure and ground state.", "r²SCAN+rVV10 puts Cu's and Ag's filled d levels too high, so such a compound's gap is typically 1 to 2 eV too narrow, and can close."], "caution": "Some of these results are doubtful; see the notes after them.", "values": {"filled_shells": {"Ag 4d": {"electrons_per_atom": 9.9, "centre_eV": -2.18, "lower_mark_eV": -3.7, "upper_mark_eV": -0.7}, "Cd 4d": {"electrons_per_atom": 10.0, "centre_eV": -7.83, "lower_mark_eV": -7.9, "upper_mark_eV": -7.3}, "Br 4p": {"electrons_per_atom": 5.6, "centre_eV": -2.33, "lower_mark_eV": -4.1, "upper_mark_eV": -0.5}, "Cl 3p": {"electrons_per_atom": 5.6, "centre_eV": -2.85, "lower_mark_eV": -4.4, "upper_mark_eV": -0.8}}, "shares_within_0.3_eV_of_the_valence_band_top_percent": {"Br 4p": 52, "Ag 4d": 38, "Cl 3p": 9, "the rest": 1}, "shares_within_0.3_eV_of_the_conduction_band_bottom_percent": {"Br 4p": 10, "Cl 3p": 5, "Ag 4d": 2, "the rest": 83}, "shares_of_the_highest_filled_state_percent": {"Br 4p": 59, "Ag 4d": 34, "Cl 3p": 6, "the rest": 1}, "shares_of_the_lowest_empty_state_percent": {"Br 4p": 8, "Cl 3p": 4, "Ag 4d": 3, "the rest": 86}}, "structure": {"cell": {"a": 7.669, "b": 7.401, "c": 6.831}, "sites": [["Ag", "4b", 0.1987, 0.1833, 0], ["Cd", "2a", 0, 0.6847, 0.0256], ["Br", "2a", 0, 0.3846, 0.2287], ["Br", "2a", 0, 0.6522, 0.6505], ["Cl", "4b", 0.2625, 0.8573, 0.1349]], "relaxed_in": "r²SCAN+rVV10", "starting_structure": "a calculated one, made by putting other elements into a structure from the Materials Project or the Crystallography Open Database and relaxing it with the learned potential PET-OMat"}, "ground_state": {"method": "r²SCAN+rVV10", "program": "our DFT code", "energy_above_hull_meV_per_atom": 100, "magnetic_order": "none"}, "notes_on_the_results": {"notes": ["The rest of the states lies in shells that aren't named, such as most elements' outer s, or in no orbital, as between the atoms. At the conduction-band bottom it is so large that the named shells are a poor description. Most metals' empty p shells aren't projected on, so their neighbours' counts and shares take in part of that weight.", "The remaining notes are on the crystal's structure and ground state.", "The crystal's relaxation moved far from the starting structure."]}, "run_times": {"this_property": ["Our DFT code, r²SCAN+rVV10 single point with density of states (14 atoms, 4×4×4 k-mesh, 8×8×8 k-mesh for the density of states): 1.7 min on 16 vCPUs (Intel Xeon)."]}}